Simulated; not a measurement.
{"formula": "Hg2CdF8", "space_group": "P-1", "property": "magnetic ground state among collinear orders", "method": {"name": "r²SCAN+rVV10", "program": "dft", "known_error": "On insulators without a U in our tests, it told rightly whether a magnet has a net moment or is an antiferromagnet in 124 of 135, missed measured ordered moments by 0.4 μB on average, and gave an order to 9 of 22 that really have none. Its competing phases and elements may have used any of our builds. Put on one zero, their energies agreed within 0.13 meV per atom in nine of ten, but about one magnetic run in fifty ended in another state."}, "notes": ["The moments are spins alone, and a site's is that within a sphere whose radius is about 0.4 of its atom's shortest bond.", "A label such as F2 counts that element's sites, in the structure's order.", "The values with spin–orbit coupling rest on a further run, with no atom moved and the spins started along c. All the others leave it out."], "caution": "Some of these results are doubtful; see the notes after them.", "structure": {"cell": {"a": 4.94, "b": 5.889, "c": 5.893, "alpha": 72.22, "beta": 78.49, "gamma": 79.47}, "sites": [["Hg", "2i", 0.2952, 0.3476, 0.3372], ["Cd", "1a", 0, 0, 0], ["F", "2i", 0.242, 0.6364, 0.0336], ["F", "2i", 0.25, 0.054, 0.638], ["F", "2i", 0.2338, 0.5771, 0.5516], ["F", "2i", 0.31, 0.1258, 0.1269]], "relaxed_in": "r²SCAN+rVV10", "starting_structure": "a calculated one from the Alexandria database"}, "values": {"magnetic_order": "antiferromagnetic", "kind_of_order_is_decided_in_this_method": true, "net_moment_μB_per_formula_unit": 0.0, "site_moments_μB": {"Hg": [0.31, -0.31], "F2": [0.15, -0.15], "F1": [0.15, -0.15], "F3": [0.16, -0.16], "F4": [0.14, -0.14]}, "with_spin_orbit": {"sizes_of_spin_moments_μB": {"Hg": 0.31, "F": 0.14}}, "without_it_on_the_same_k_points": {"sizes_of_spin_moments_μB": {"Hg": 0.31, "F": 0.15}}, "list_of_orders": [{"order": "the ground state's order (spins opposed in none of the Hg–Hg pairs at 3.66 Å, none at 4.01 Å and half at 4.19 Å)", "energy_meV_per_magnetic_atom": -19.5}, {"order": "spins opposed in none of the Hg–Hg pairs at 3.66 Å, all at 4.01 Å and half at 4.19 Å", "energy_meV_per_magnetic_atom": -18.4}, {"order": "spins opposed in all of the Hg–Hg pairs at 3.66 Å, none at 4.01 Å and half at 4.19 Å", "energy_meV_per_magnetic_atom": -16.1}, {"order": "spins opposed in all of the Hg–Hg pairs at 3.66 Å, all at 4.01 Å and half at 4.19 Å", "energy_meV_per_magnetic_atom": -14.9}, {"order": "parallel spins", "energy_meV_per_magnetic_atom": 0}]}, "ground_state": {"method": "r²SCAN+rVV10", "program": "dft", "energy_above_hull_meV_per_atom": 55}, "notes_on_the_results": {"notes": ["By their coarse meshes of k-points, the list's energies can be several meV off.", "Spins are parallel out to 4.00 Å, and opposed in all of the Hg–Hg pairs at 4.11 Å and in none at 4.27 Å. The spins form (001) layers 1.8 to 3.7 Å apart, two up and two down.", "This is the lowest state found from 18 collinear starts. The list's distances and energies, per Hg, are from rougher runs with fewer k-points, on the structure relaxed from parallel spins. With the two compared states relaxed and with the full k-points, this state lies 20 meV per Hg below parallel spins. The list leaves out further states, from −14.7 up.", "At its size, the gap in r²SCAN+rVV10 is typically 20 to 40% too narrow, by our tests, and can be under half the real one."]}}